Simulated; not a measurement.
{"formula": "WMoSe2S2", "space_group": "P-3m1", "property": "electronic permittivity and Born charges", "method": {"name": "HSE06 perturbation theory, with the ions held, on the structure from r²SCAN+rVV10", "program": "dft", "known_error": "In our tests of HSE06 on 19 crystals without moments, the electronic permittivity was typically 2% from the measured one, and at worst 35% too low."}, "notes": ["The indices and the reflectance, at normal incidence, hold well below the gap and above the vibrations, and the polarisability is by Clausius and Mossotti's relation. A single permittivity is a mean over directions, and the single index and the reflectance follow from the mean electronic permittivity. The principal indices are listed lowest first, and the birefringence is their spread.", "Tensors have x along a and y in the plane of a and b, and a Born tensor is that of the atom at its site's listed position, with a row for each direction of the field. An element's sites are numbered in the structure's order.", "The structure's stability wasn't tested in HSE06.", "The values leave out spin–orbit coupling."], "caution": "Some of these results are doubtful; see the notes after them.", "values": {"electronic_permittivity": 11.4, "refractive_index": 3.38, "principal_refractive_indices": [2.395, 3.777, 3.777], "birefringence": 1.382, "reflectance_below_the_gap": 0.295, "electronic_polarisability_Å3_per_formula_unit": 21.5, "electronic_permittivity_tensor": [[14.3, 0, 0], [0, 14.3, 0], [0, 0, 5.74]], "born_charges_e": [{"site": "W", "mean": -0.45, "tensor": [[-0.48, 0, 0], [0, -0.48, 0], [0, 0, -0.39]]}, {"site": "Mo", "mean": -1.44, "tensor": [[-1.86, 0, 0], [0, -1.86, 0], [0, 0, -0.61]]}, {"site": "Se1", "mean": 0.71, "tensor": [[0.93, 0, 0], [0, 0.93, 0], [0, 0, 0.29]]}, {"site": "Se2", "mean": 0.72, "tensor": [[0.93, 0, 0], [0, 0.93, 0], [0, 0, 0.31]]}, {"site": "S1", "mean": 0.23, "tensor": [[0.24, 0, 0], [0, 0.24, 0], [0, 0, 0.21]]}, {"site": "S2", "mean": 0.22, "tensor": [[0.24, 0, 0], [0, 0.24, 0], [0, 0, 0.18]]}]}, "structure": {"cell": {"a": 3.232, "c": 25.626}, "sites": [["W", "2d", "1/3", "2/3", 0.1209], ["Mo", "2d", "1/3", "2/3", 0.6291], ["Se", "2d", "1/3", "2/3", 0.3052], ["Se", "2d", "1/3", "2/3", 0.4366], ["S", "2d", "1/3", "2/3", 0.8189], ["S", "2d", "1/3", "2/3", 0.9393]], "relaxed_in": "r²SCAN+rVV10", "starting_structure": "a calculated one from the Alexandria database"}, "ground_state": {"method": "r²SCAN+rVV10", "program": "dft", "energy_above_hull_meV_per_atom": 13, "magnetic_order": "none"}, "notes_on_the_results": {"notes": ["Those differ slightly, which adds to the error of any difference between the runs, and can by itself fail a check.", "The field's k-mesh was a little too coarse. So HSE06's response is corrected by two thirds of the change that r²SCAN shows from that mesh to a converged one, since HSE06's electronic permittivity changed by about that share in our tests. Uncorrected, the mean electronic permittivity is 11.31.", "Where the gap without exact exchange is narrow or closed, as it is here, HSE06's electronic permittivity can be far off.", "The remaining notes are on the crystal's structure and ground state.", "The crystal's relaxation began in space group P3m1 with 12 atoms in the primitive cell, and ended within 0.03 Å of the higher symmetry of space group P-3m1.", "At its size, the gap in r²SCAN+rVV10 is typically 20 to 40% too narrow, by our tests, and can be under half the real one."]}, "run_times": {"this_property": ["HSE06 single point (12 atoms, 49 k-points): 46 s on 16 vCPUs (Intel Xeon).", "HSE06 DFPT permittivity and Born charges with their ground state (12 atoms, 49 k-points): 4.0 min on 32 vCPUs (AMD EPYC).", "r²SCAN DFPT permittivity and Born charges with their ground state (12 atoms, 49 k-points): 41 s on 16 vCPUs (Intel Xeon).", "r²SCAN DFPT permittivity and Born charges with their ground state (12 atoms, 144 k-points, further k-points of its own for the field's response): 37 s on 16 vCPUs (AMD EPYC).", "Together these used 2.7 vCPU-hours."]}}